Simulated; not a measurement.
{"formula": "Au5Sn", "space_group": "R32", "property": "surface energy and work function", "of": {"face": "(1 0 -1 1)", "termination": "half a plane of Sn, with Au at 0.73 Å beneath it as cut"}, "method": {"name": "r²SCAN on a slab", "program": "dft", "known_error": "In our r²SCAN tests, work functions were 0.2 eV too low on average and up to 0.7 (37 faces of 16 crystals), and five elements' mean surface energies within 21% of measurement; compounds' are untested."}, "notes": ["The surface stress is rough: in our test on one face of a metal, it went from 0.8 to 1.9 N/m with the mesh and the thickness.", "The cut leaves half of one plane on each side, and a face that ends in a whole plane can have very different values.", "The cut breaks 27.0 Au–Au (2.93 to 2.99 Å) and 23.1 Au–Sn (2.96 to 2.97 Å) bonds per nm², for the two new faces together.", "The slab is bare and stoichiometric. A learned potential (PET-OMat) chose its cut and starting positions, from which r²SCAN relaxed it. A reconstruction may have been missed, and no other thickness was tried.", "The values leave out spin–orbit coupling."], "caution": "Some of these results are doubtful; see the notes after them.", "structure": {"cell": {"a": 5.133, "c": 14.513}, "sites": [["Au", "6c", 0, 0, 0.1698], ["Au", "9d", 0.6715, 0, 0], ["Sn", "3b", 0, 0, 0.5]], "relaxed_in": "r²SCAN", "starting_structure": "a measured one from the Crystallography Open Database", "slab": {"atoms": 48, "thickness_A": 17.0, "surface_cell": {"a": 5.13, "b": 10.12, "gamma": 90.0}}}, "values": {"surface_energy_J_per_m2": 0.71, "work_function_eV": 4.81, "tensile_surface_stress_averaged_over_directions_N_per_m": 0.9, "outer_atoms_move_out_from_slab_middle_A": {"Sn": 0.07}}, "ground_state": {"method": "r²SCAN", "program": "dft", "energy_above_hull_meV_per_atom": 35, "magnetic_order": "none"}, "notes_on_the_results": {"notes": ["Relaxing forms new Au–Au bonds of 3.01 Å in place of severed ones.", "It moves Au atoms by up to 1.3 Å, so the values are of a face that has rearranged, and may no longer end as it was cut.", "Another cut of this face gives 0.72 J/m², as the mean of its two sides."]}, "run_times": {"this_property": ["The learned potential PET-OMat, first guess at the structure, which DFT may not use (6 atoms): 10 s on 4 vCPUs (AMD EPYC).", "The learned potential PET-OMat, screening and relaxations of candidate slabs, 3 runs (at most 112 atoms): from 43 s (1 face) to 5.7 min (14 faces) on 16 vCPUs, summing to 7.4 min.", "r²SCAN relaxation in a fixed cell, 4 runs (cell with vacuum): from 50 s (18 atoms, 64 k-points, 4 steps) to 1.7 h (48 atoms, 32 k-points, 20 steps) on 16 vCPUs (AMD EPYC), summing to 1.9 h.", "r²SCAN single point, 6 runs: from 34 s (18 atoms, 121 k-points, cell with vacuum) to 10 min (48 atoms, 66 k-points, cell with vacuum) on 16 vCPUs (AMD EPYC), summing to 19 min.", "r²SCAN single point, 2 runs (6 atoms): 51 s (1,694 k-points) and 1.7 min (1,760 k-points) on 4 vCPUs (AMD EPYC).", "Together these used 38 vCPU-hours.", "These runs were for 4 cuts of its faces together."]}}